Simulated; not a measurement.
{"formula": "MnAmSe3", "space_group": "Cmcm", "property": "magnetic ground state among collinear orders", "method": {"name": "r²SCAN", "program": "dft", "known_error": "On compounds of Ce, Yb and the actinides in our tests, it told rightly whether a magnet has a net moment or is an antiferromagnet in 29 of 41, and gave moments to 30 of 43 that have no magnetic order."}, "notes": ["The moments are spins alone, and a site's is that within a sphere whose radius is about 0.4 of its atom's shortest bond.", "A label such as Se1 counts that element's sites, in the structure's order.", "The values with spin–orbit coupling rest on a further run, with no atom moved and the spins started along c. All the others leave it out.", "The polarisation is averaged over about 0.1 eV.", "Moments that are too large can reverse the polarisation's sign, as they do in iron.", "Nearly all the compounds of Am from which the hull is built are copies of like elements' compounds, so a missing competing phase is likelier than usual.", "A partly filled 5f shell has several states in r²SCAN, and a calculation can end in one that is up to 0.1 eV per atom above the lowest, with another gap and another ranking of the magnetic orders. In our tests against measurement, r²SCAN bound trivalent americium too weakly, by about 0.8 eV for each Am atom, and tetravalent by 0.4. So it can make americium divalent where it really isn't.", "The moments on americium are the spins alone, without the orbital moment. In trivalent americium, the usual kind, the orbital moment cancels the spin, so americium may really have no moment.", "The fillings of the 5f orbitals in these states weren't compared, so some of the difference between them may not be a coupling of the spins.", "Without a U, r²SCAN can turn an insulating sulfide or selenide with moments into a metal, as r²SCAN did GaV₄S₈ in our tests, though most such metals had no gap in HSE06 either.", "r²SCAN can give a metal moments that are too large, or that the real one lacks, and can choose the wrong order."], "caution": "Some of these results are doubtful; see the notes after them.", "structure": {"cell": {"a": 3.913, "b": 11.894, "c": 9.621}, "sites": [["Mn", "4a", 0, 0, 0], ["Am", "4c", 0, 0.2425, 0.25], ["Se", "4c", 0, 0.9294, 0.25], ["Se", "8f", 0, 0.3587, 0.5433]], "relaxed_in": "r²SCAN", "starting_structure": "a guess, made by putting other elements into another crystal's structure, with its cell estimated from like compounds, by learned potentials and a fit to DFT's volumes"}, "values": {"magnetic_order": "ferromagnetic", "kind_of_order_is_decided_in_this_method": true, "net_moment_μB_per_formula_unit": 10.0, "magnetisation_T": 1.04, "site_moments_μB": {"Mn": 3.9, "Am": 6.16, "Se1": -0.15, "Se2": -0.19}, "spin_polarisation_at_fermi_level_percent": 100, "with_spin_orbit": {"sizes_of_spin_moments_μB": {"Mn": 3.92, "Am": 5.92, "Se": 0.16}, "net_spin_moment_μB_per_formula_unit": 9.87}, "without_it_on_the_same_k_points": {"sizes_of_spin_moments_μB": {"Mn": 3.9, "Am": 6.16, "Se": 0.18}, "net_spin_moment_μB_per_formula_unit": 10.0}, "list_of_orders": [{"order": "parallel spins", "energy_meV_per_magnetic_atom": 0}, {"order": "spins opposed in 1/4 of the Am–Mn pairs at 3.76 Å, 1/4 at 4.36 Å, half of the Mn–Mn pairs at 4.81 Å, 1/4 of the Am–Mn pairs at 5.42 Å and half of the Am–Am pairs at 6.26 Å", "energy_meV_per_magnetic_atom": 68}, {"order": "spins opposed in none of the Am–Mn pairs at 3.76 Å, all at 4.36 Å, none of the Mn–Mn pairs at 4.81 Å, none of the Am–Mn pairs at 5.42 Å and all of the Am–Am pairs at 6.26 Å", "energy_meV_per_magnetic_atom": 70}, {"order": "Am opposed to Mn (spins opposed in all of the Am–Mn pairs at 3.76 Å, all at 4.36 Å, none of the Mn–Mn pairs at 4.81 Å, all of the Am–Mn pairs at 5.42 Å and none of the Am–Am pairs at 6.26 Å)", "energy_meV_per_magnetic_atom": 129}]}, "ground_state": {"method": "r²SCAN", "program": "dft", "energy_above_hull_meV_per_atom": 30}, "notes_on_the_results": {"notes": ["By their coarse meshes of k-points, the list's energies can be several meV off.", "The pairs that Se bridges at over 140° are Mn–Se–Mn at 4.81 Å (141°); and Am–Se–Mn at 5.42 Å (147°).", "This is the lowest state found from ten collinear starts. The list's distances and energies, per Mn or Am atom, are from rougher runs with fewer k-points, on the structure relaxed from parallel spins. With the two compared states relaxed and with the full k-points, the best other state (spins opposed in none of the Am–Mn pairs at 3.76 Å, all at 4.36 Å, none of Mn–Mn at 4.81 Å, none of Am–Mn at 5.42 Å and all of Am–Am at 6.26 Å) lies 67 meV per Mn or Am atom higher. The list leaves out further states, from +99 up.", "The minority spin has a gap of 0.82 eV, with the Fermi level within 0.05 eV of its lower edge. r²SCAN puts the filled 5f levels of americium too high and the empty ones too low, which can close a gap, and then makes its magnetic order and spin polarisation unreliable."]}}